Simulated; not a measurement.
{"formula": "MoS2", "space_group": "P6_3/mmc", "property": "point defect", "of": {"defect": "Ba on Mo's site"}, "method": {"name": "HSE06 supercell at one k-point, with the atoms relaxed from where r²SCAN+rVV10 left them after a search in PBEsol, and corrected for its size, with r²SCAN+rVV10's changes of energy in a larger supercell of 114 atoms", "program": "VASP 6.6.1, with our DFT code for the band gap and the permittivities, and pydefect 0.10.1 for the correction", "known_error": "This sort of defect wasn't checked systematically, but donors' levels deeper than 0.1 eV were 0.3 eV from measured ones on average, and anion vacancies' 0.5 eV; those tests had no larger supercell and no relaxation in the hybrid. This method failed a later check on impurities of many sorts, though it would have passed without the cases in Ge. It missed 11 of 52 measured levels, and we allowed at most a fifth. With each missed one put at a band edge, it was off by 17% of the gap on average, and a guess of mid-gap by 24%. That leaves out 54 more, which it hadn't settled or hadn't been run for. Of the 33 in hosts other than Ge it missed 2, and was off by 9%, against that guess's 24%."}, "notes": ["Charges from +2 to −2 were calculated, in a supercell of 54 atoms whose images lie 9.5 Å apart. There, at one mean-value k-point, away from Γ, VASP relaxed 23 defect structures with PBEsol, and then, with r²SCAN+rVV10, the best at each charge that the defect held. A relaxation stops, often at its first step in the second functional, once it is predicted to gain under 4 meV more in the first or 8 meV in the second, and that gain is counted. One that runs out of steps may have up to 50 meV left. The size correction (after Kumagai and Oba) uses a static permittivity of 5.8 to 14.8 by axis."], "caution": "Some of these results are doubtful; see the notes after them.", "values": {"host_band_gap_eV": 1.45, "stable_charges": [0, -1, -2], "further_charges_may_be_stable": true, "transition_levels": [{"charges": "0/-1", "above_valence_band_eV": 0.29, "below_conduction_band_eV": 1.16}, {"charges": "-1/-2", "above_valence_band_eV": 1.23, "below_conduction_band_eV": 0.22}], "capture_of_a_carrier": {"charge_before": 0, "captures": "electron", "zero_phonon_line_eV": 1.16, "relaxation_energy_eV": 0.12, "mean_phonon_energy_meV": 23, "huang_rhys_factor": 5.3, "classical_barrier_to_nonradiative_capture_eV": 2.16, "emission_peak_if_radiative_eV": 1.04, "emission_width_at_300_K_eV": 0.19}}, "structure": {"cell": {"a": 3.173, "c": 12.435}, "sites": [["Mo", "2c", "1/3", "2/3", 0.25], ["S", "4f", "1/3", "2/3", 0.6249]], "relaxed_in": "r²SCAN+rVV10", "starting_structure": "a measured one from the Crystallography Open Database"}, "ground_state": {"method": "r²SCAN+rVV10", "program": "our DFT code", "energy_above_hull_meV_per_atom": 0, "magnetic_order": "none"}, "notes_on_the_results": {"notes": ["VASP then relaxed the perfect cell and five of the defect's structures in HSE06, on the same lattice but without dispersion forces. The perfect cell's atoms moved by up to 0.02 Å, which gained 0.19 eV, and the defect's structures were given the same moves beforehand. The valence-band top is the perfect cell's highest level, moved by r²SCAN's step from its k-point to the true top. The gap of 1.45 eV is HSE06's by our DFT code on r²SCAN's structure, less the 0.02 eV by which relaxing narrowed it at the cell's k-point.", "With r²SCAN+rVV10, VASP also relaxed the states that are stable or nearly so in a larger supercell, of 114 atoms whose images lie 13.8 Å apart, and corrected them likewise. That changed their energies by −0.80 eV at +1, −0.89 eV at 0, −1.08 eV at −1 and −0.90 eV at −2. HSE06 wasn't run in that cell, and its energies at those charges are given the same changes. A still larger cell might move a level by up to as much again, either way.", "As the Fermi level rises through the gap, the defect's charge goes from 0 to −1, then −2. (0/−1) lies 0.29 eV above the valence-band top and 1.16 eV below the conduction-band bottom. (−1/−2) lies 1.23 eV above the valence-band top and 0.22 eV below the conduction-band bottom. No positive state was found to be stable in the gap (though the crossing (+1/0) lies only 0.05 eV inside the valence band).", "Counting from the valence-band top, the study from r²SCAN+rVV10's energies, in HSE06's gap of 1.47 eV on r²SCAN's structure, has (+1/0) at 0.08 eV; (0/−1) at 0.37 eV; (−1/−2) at 1.19 eV.", "At a charge of −2, with two unpaired electrons and 82% of the atoms' spin on six Mo, it has 6 S at 2.77 to 2.80 Å and 6 Mo at 3.29 Å, where Mo had 6 S at 2.39 Å and 6 Mo at 3.17 Å. At a charge of −1, with one unpaired electron and 84% of the atoms' spin on six Mo, it has 6 S at 2.69 to 2.97 Å, where Mo had 6 S at 2.39 Å, and lies 0.7 Å off the site, and 3 S atoms have moved 0.7 Å away from the defect's site. At a charge of 0, it has 6 S at 2.67 to 3.06 Å, where Mo had 6 S at 2.39 Å, and lies 0.9 Å off the site, and 3 S atoms have moved 0.7 Å away from the defect's site.", "The defect's own relaxation in HSE06 gained 0.01 eV at +2, 0.01 eV at +1, 0.01 eV at 0, 0.02 eV at −1 and 0.01 eV at −2.", "At a charge of 0 the defect can capture an electron from the conduction-band bottom, which frees 1.16 eV. The atoms then move, by 2.4 amu^½ Å in mass-weighted distance, and give 0.12 eV to phonons, so the emission peaks at 1.04 eV. By the forces that set off that motion, the phonons' mean energy is 23 meV, and so the Huang–Rhys factor is 5.3. That makes the band 0.13 eV wide at half its height in the cold, and 0.19 eV at 300 K. The two states' parabolas cross 2.2 eV up, which is the classical barrier to capture without light. Any error in HSE06's gap passes into these energies. Stiff modes rule the phonons' mean energy, so the Huang–Rhys factor is a lower bound. In our one test, HSE06 put the emission of C in GaN 0.6 eV too low.", "That near the conduction-band bottom, and at so high a charge, (−1/−2) may not lie in the gap at all, given the error of the correction for the cell's size.", "No charge more negative than −2 was calculated, though it may reach one, so a level may be missing. This Ba has four valence electrons fewer than the Mo that it replaces, so the defect could take electrons as far as a charge of −4, and may well have further acceptor levels. Each charge's spin was chosen at a k-point that splits degenerate levels, and in PBEsol unless another came close there, so a higher one may be the true one. This Ba has no valence electron left to give once the defect's charge is −2, so at 0 the further holes are on the host's atoms. At a charge of +1, 0, −1 and −2 the larger supercell changed the energy by far more than is usual, so the two cells may have relaxed to different structures, and the energies and levels there are less sure. Only the nearest neighbours are listed, so longer bonds may be left out.", "In r²SCAN another spin lay about as low at a charge of −1 and −2. The hybrid wasn't run with that spin, so such a charge may be more stable than it seems here.", "The functionals r²SCAN+rVV10, HSE06 and DD-RSH-CAM agree that this defect can turn negative (an acceptor level), but not on whether it can also turn positive (a donor level): in r²SCAN+rVV10 and DD-RSH-CAM it is stable at a charge of +1, 0, −1 and −2; in HSE06 at 0, −1 and −2. A level counts here however deep it is, and needn't dope the crystal. Further charges may be stable in each. Of the levels that can be compared, (0/−1) differs most: r²SCAN+rVV10, HSE06 and DD-RSH-CAM put it 25%, 20% and 20% of the way up their gaps, and differ by 5% of the gap. These results aren't independent: each hybrid starts from r²SCAN+rVV10's structures and spins and tries no other charge, and r²SCAN+rVV10 takes HSE06's band edges.", "Across a series of dopants on Mo's site in this crystal, r²SCAN+rVV10, HSE06 and DD-RSH-CAM agree on the trend of the levels that all three give as values. Among 20 dopants, 224 pairs of those levels have the same charges and lie at least 5% of the gap apart in some functional, and all three put 224 of these pairs in the same order. That leaves out any level that one of them doesn't settle, on which they may agree less. On whether a dopant can turn positive, negative, both or neither anywhere in the gap, they agree for 19 of the 20 whose stable charges all three give.", "The remaining notes are on the crystal's structure and ground state.", "At its size, the gap in r²SCAN+rVV10 is typically 20 to 40% too narrow, by our tests, and can be under half the real one."]}, "run_times": {"this_property": ["Our DFT code, r²SCAN single point, 2 runs (6 atoms): 4 s (98 k-points) and 9 s (432 k-points) on 4 vCPUs (Intel Xeon).", "Our DFT code, r²SCAN single point with band energies, 4 runs (6 atoms): from 7 s (98 k-points, bands at 8 k-points) to 11 s (98 k-points, bands at 79 k-points) on 4 vCPUs (Intel Xeon), summing to 34 s.", "Our DFT code, HSE06 single point with band energies (6 atoms, 243 k-points, bands at 4 k-points): 47 s on 16 vCPUs (Intel Xeon).", "Our DFT code, r²SCAN DFPT Γ-point phonons, permittivity and Born charges with their ground state (6 atoms, 243 k-points, further k-points of its own for the field's response): 12 s on 16 vCPUs (Intel Xeon).", "pydefect, finite-size charge corrections, 32 runs: 2 to 3 s each on 4 vCPUs, summing to 68 s.", "Its runs, timed or not, include those on the perfect crystal, and the semilocal search for the defect's structures."]}}